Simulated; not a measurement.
{"property": "migration barrier of a dopant or an impurity", "host": "La2O3", "host_structure": "hexagonal", "guest": "He", "defect": "interstitial He", "charge": 0, "unpaired_electrons": 0, "choice_of_charge": "Only this charge was tried. It needn't be the stable one at a given Fermi level.", "definition": "The highest point of the lowest path that was found on which the guest can travel without end in at least one direction, counted from the defect's lowest form (a form is a relaxed local minimum), at a fixed charge and spin. As for diffusion in equilibrium, the path needn't pass through that form, though a guest that starts there has to get out of it first. The guest may take a host atom's site while that atom stays beside it (within 3.3 Å for the lowest form, unless the path has a lower one, and about 4.7 Å on the way, or 0.3 Å more in the larger cell). It leaves out the energy to form the defect, and any trapping at others.", "method": "Plane-wave PAW DFT in our DFT code, on the host's r²SCAN lattice, with the supercell fixed and all atoms free. Forms were relaxed from many starts and joined by climbing-image elastic bands, in r²SCAN at 420 eV, in 90 sites with one mean-value k-point. The search then went on from its low forms and hops in 240 sites with the Γ point. In all it took 49 relaxations and 37 bands in r²SCAN. r²SCAN's barrier is from single points on the deciding structures, at 520 eV with one mean-value k-point. HSE06's adds to each of those the change from r²SCAN to HSE06 in the 90-site cell, where both relaxed the forms and the bands. HSE06 had no search of its own. The barrier has no spin polarisation. Single points at 420 eV, with the searches' k-points, then tested the lowest form and the highest saddle against r²SCAN's triplet and, if that lay under 2.5 eV above, against a start with opposite spins. Warnings about magnetism can come from those. There is no zero-point, thermal, spin–orbit or added dispersion term.", "known_errors": "Against measured barriers of interstitials, r²SCAN missed 13 in covalent semiconductors, mostly silicon, by 0.11 eV on average (at worst 0.75 too low); 5 of H, Li and He in TiO₂, SnO₂ and In₂O₃ by 0.42 eV on average (at worst 1.15 too low); and 10 loosely measured ones, most in nitrides, by 0.43 eV on average (at worst 1.15 too low). HSE06 did about as well. None was of a halogen or in HfO₂, ZrO₂ or Al₂O₃, and a measured barrier can include trapping or be along a harder direction. The search can miss a lower form or path. A second one, with other random starts and twice the effort, moved 3 of 97 barriers by over 0.1 eV. VASP, on the same structures, came within 0.02 eV of 18 r²SCAN barriers of closed-shell defects in hosts with a gap, on average, and 0.11 at worst.", "doubts": ["Some of these results are doubtful; see the notes after them."], "migration_barrier_eV": {"r2SCAN": 1.17, "HSE06": 1.06}, "r2SCAN_barrier_is_for_travel": "within the (0 0 1) plane", "directions": {"about": "These are r²SCAN's as relaxed, and those by extent count from form A. Directions and planes are in the conventional cell, and stand for their equivalents, which together may span more dimensions than one path does. All but the lowest had a lighter search, and so are upper bounds.", "r2SCAN_barriers_by_extent_of_travel_eV": {"within the (0 0 1) plane": 1.17, "in all three dimensions": 1.76}}, "path": {"about": "Structures and energies here are r²SCAN's as relaxed, before the final single points, and energies count from form A. A letter stands for all of a form's copies by symmetry, and a hop may be taken either way. Up to five of the lowest forms are listed, with those on the path. Other atoms than those named may lie well off their sites.", "forms": {"A": {"r2SCAN_energy_eV": 0.0, "is": "He between the sites. Nearest to the guest are 6 O at 2.47 Å, 6 La at 2.76 to 2.77 Å and 2 O at 3.05 Å."}, "B": {"r2SCAN_energy_eV": 1.14, "is": "He between the sites. Nearest to the guest are 1 O at 2.03 Å, 2 La at 2.19 to 2.37 Å and 2 O at 2.34 to 2.35 Å."}}, "hops": [{"hop": 1, "between": ["B", "B"], "largest_moves": "He by 2.7 Å", "r2SCAN_energies_along_it_eV": [1.14, 1.14, 1.15, 1.17, 1.16, 1.14, 1.14], "is_the_highest": true}, {"hop": 2, "between": ["B", "B"], "largest_moves": "He by 0.6 Å", "r2SCAN_energies_along_it_eV": [1.14, 1.14, 1.14, 1.14, 1.14]}], "a_sequence_of_hops_that_repeats": [1, 2], "at_the_highest_saddle": "Nearest to the guest are 2 La at 2.19 Å and 4 O at 2.29 to 2.42 Å.", "r2SCAN_top_of_the_lowest_path_found_that_passes_through_A_as_relaxed_eV": 1.43}, "r2SCAN_as_relaxed_by_sites_in_the_supercell_eV": {"90": 1.18, "240": 1.17, "90, for the larger cell's form and saddle": 1.18}, "structures": {"about": "The cells are the host's r²SCAN ones. The atoms are those within 4.5 Å of the guest, in Å from it, as r²SCAN relaxed them. The saddle needn't lie beside the lowest form.", "space_group": "P-3m1 (164)", "conventional_cell_ang": [[3.936, 0.0, 0.0], [-1.968, 3.408, 0.0], [0.0, 0.0, 6.124]], "supercell_ang": [[15.743, 0.0, 0.0], [-7.872, 13.634, 0.0], [0.0, 0.0, 18.372]], "lowest_form": ["He 0.00 0.00 0.00", "O -1.99 1.15 -0.90", "O 1.99 1.15 -0.90", "O 0.00 -2.30 -0.90", "O 0.00 2.30 0.91", "O 1.99 -1.15 0.91", "O -1.99 -1.15 0.91", "La -1.98 -1.14 -1.55", "La 0.00 2.29 -1.55", "La 1.98 -1.14 -1.55", "La -1.98 1.14 1.56", "La 0.00 -2.29 1.56", "La 1.98 1.14 1.56", "O 0.00 0.00 -3.05", "O 0.00 0.00 3.05"], "highest_saddle": ["He 0.00 0.00 0.00", "La 1.15 0.67 1.75", "La -1.16 -0.67 -1.74", "O 1.14 -1.99 0.00", "O -1.15 1.98 0.00", "O 0.88 0.51 -2.19", "O -0.89 -0.51 2.19", "La 2.89 -0.60 -1.50", "La 0.92 2.81 -1.50", "O 2.87 1.66 0.07", "La -0.93 -2.81 1.51", "La -2.90 0.60 1.50", "O -2.88 -1.66 -0.07", "O 3.00 -0.59 2.27", "O -1.00 -2.89 -2.27", "O 0.99 2.89 2.27", "O -3.01 0.58 -2.27", "O -1.06 -0.61 -4.10", "O 1.06 0.61 4.10", "La 2.95 -2.86 1.53", "La 1.00 -3.99 -1.52", "La -1.01 3.98 1.53", "La -2.95 2.86 -1.52"]}, "notes_on_the_results": {"doubts": ["The lowest form's or the saddle's largest moves, in the smaller cell and then in HSE06, add up to over 0.8 Å, so HSE06's value is less sure."]}, "warnings_in_any_run_including_those_set_aside": {"cutoff_below_recommended": "The cutoff of 420 eV is below the recommended 700 eV.", "barrier_in_doubt": "The path is highest at an end point, so it has no barrier, to the accuracy of force_tolerance.", "lost_moment": "An atom or the cell lost its initial magnetic moment.", "neb_end_point": "The first end point has a residual force of 0.104 eV/Å, so the barrier from this end point is underestimated."}, "run_times": ["a first look at one charge, with several r²SCAN relaxations side by side, in our DFT code (91 atoms): 346 s on 16 vCPUs (AMD EPYC).", "a stretch of the search, which is many r²SCAN relaxations and elastic bands, in our DFT code, 3 runs (91 to 241 atoms): 374 to 6,720 s each on 16 vCPUs (AMD EPYC).", "r²SCAN single point, in our DFT code, 2 runs (91 atoms): 38 to 41 s each on 16 vCPUs (AMD EPYC).", "r²SCAN single point, at the higher cutoff and on the finer mesh, in our DFT code, 3 runs (241 atoms): 155 to 175 s each on 16 vCPUs (AMD EPYC).", "relaxations in r²SCAN and then in HSE06, in our DFT code (91 atoms): 277 s on 16 vCPUs (AMD EPYC).", "elastic bands in r²SCAN and then in HSE06, with their ends' relaxations, in our DFT code, 2 runs (91 atoms): 1,277 to 1,571 s each on 16 vCPUs (AMD EPYC).", "HSE06 single point, in our DFT code (91 atoms): 228 s on 16 vCPUs (AMD EPYC).", "r²SCAN single points that test a closed shell against spin-polarised states, in our DFT code, 3 runs (91 to 241 atoms): 101 to 393 s each on 16 vCPUs (AMD EPYC)."]}